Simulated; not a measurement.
{"material": "amorphous Hf₅₄Ti₂₄Zr₂₂ oxide", "nominal_atomic_percent": {"Hf": 18.0, "O": 66.67, "Ti": 8.0, "Zr": 7.33}, "how_its_cells_were_made": "The learned potential PET-MAD-S 1.6 cooled 6 melts of about 100 atoms (starting temperature 4200 to 4500 K) at 91 to 99 K/ps, with its pressure corrected to DFT's, to 45% of their starting temperature, and then to 300 K in a few ps. VASP, in r²SCAN+rVV10 without spin, then relaxed each glass's atoms and volume at 0 K. Springs kept the hot anions from pairing. So fast a quench leaves more disorder than a real glass has, and the composition may really crystallise or unmix.", "cell": "Number 1 of 6. One cell's values scatter about the glass's.", "atoms_in_the_cell": {"Hf": 18, "O": 66, "Ti": 8, "Zr": 7}, "structure": {"method": "A learned potential's quench, last relaxed in r²SCAN+rVV10 by our DFT code.", "cubic_cell_side_angstrom": 10.781, "positions_angstrom": {"Hf": [[2.82, 9.08, 2.18], [1.36, 3.96, 8.63], [9.17, 2.87, 2.88], [10.64, 6.51, 2.74], [7.35, 5.4, 9.2], [0.69, 0.63, 3.62], [2.34, 9.39, 9.05], [0.13, 2.51, 6.17], [7.25, 2.16, 10.7], [10.37, 0.74, 8.85], [5.22, 2.96, 2.6], [4.83, 4.49, 7.08], [3.37, 9.04, 5.77], [5.25, 8.01, 8.76], [4.85, 10.76, 10.72], [6.0, 9.06, 3.12], [6.83, 5.86, 3.73], [5.84, 1.06, 5.8]], "O": [[2.01, 2.42, 7.17], [7.33, 2.29, 5.34], [3.03, 5.1, 0.47], [1.87, 9.27, 7.12], [5.54, 6.05, 8.16], [3.78, 0.32, 5.85], [9.37, 3.78, 6.33], [3.53, 7.47, 1.17], [8.67, 6.58, 10.4], [0.89, 4.69, 6.5], [3.34, 4.23, 5.68], [0.47, 2.18, 2.03], [0.51, 5.58, 1.03], [3.33, 2.95, 1.78], [5.83, 1.56, 1.26], [7.33, 3.75, 2.9], [5.04, 8.53, 6.75], [10.59, 0.6, 6.71], [10.65, 7.55, 7.21], [8.96, 8.96, 10.76], [6.21, 7.23, 2.15], [1.59, 3.12, 10.52], [2.04, 5.31, 3.32], [3.45, 4.11, 8.73], [5.99, 4.88, 5.38], [9.56, 9.7, 8.28], [4.26, 9.89, 8.88], [6.23, 6.76, 10.46], [4.79, 2.06, 4.25], [8.52, 1.55, 1.44], [4.78, 9.86, 1.76], [8.51, 0.82, 9.72], [2.16, 0.24, 2.37], [2.78, 9.98, 0.25], [0.85, 5.73, 9.22], [10.56, 2.69, 8.33], [8.75, 6.05, 7.93], [8.69, 6.86, 2.32], [7.57, 9.47, 1.92], [6.95, 10.7, 7.14], [1.18, 9.76, 4.68], [5.4, 4.01, 0.15], [7.31, 8.4, 8.04], [6.32, 9.31, 10.16], [8.01, 3.87, 10.22], [6.58, 7.66, 4.67], [4.81, 2.46, 6.9], [5.1, 5.03, 2.78], [3.63, 1.59, 10.37], [2.88, 7.01, 5.72], [0.75, 8.31, 9.85], [6.39, 10.2, 4.73], [1.11, 7.92, 1.92], [1.53, 0.48, 9.16], [8.39, 5.51, 4.95], [10.05, 10.31, 2.68], [3.93, 8.79, 3.85], [6.83, 3.93, 7.69], [1.64, 2.13, 4.7], [3.32, 7.51, 9.34], [0.27, 6.64, 4.71], [10.65, 0.32, 0.15], [10.33, 4.43, 2.99], [6.17, 0.97, 9.46], [8.79, 8.87, 5.65], [9.9, 1.85, 4.39]], "Ti": [[7.56, 3.91, 6.01], [3.71, 3.42, 10.48], [2.1, 5.56, 5.15], [3.18, 2.15, 5.83], [7.41, 10.27, 8.88], [7.78, 7.71, 0.86], [7.05, 8.88, 6.11], [9.14, 10.49, 1.2]], "Zr": [[1.79, 6.8, 10.77], [1.72, 1.08, 0.48], [1.49, 4.0, 1.88], [9.73, 7.74, 9.05], [10.67, 9.34, 6.26], [9.94, 5.85, 6.26], [4.85, 5.99, 1.03]]}}, "density": {"method": "The volume that VASP's r²SCAN+rVV10 gave after the learned potential's quench.", "known_error": "It was 4% from the measured density (root mean square) in 45 oxide glasses and dense films.", "g_per_cm3": 7.01}, "thermal_conductivity": {"method": "Calculated by the harmonic theory of Allen and Feldman, in r²SCAN+rVV10 without spin, by our plane-wave PAW DFT code. That relaxed the cell's atoms again at its volume, to 0.003 eV/Å, and found its force constants by perturbation theory, at 500 eV and Γ. They were interpolated to 4×4×4 wavevectors, with the long-ranged forces of the Born charges. A mode's diffusivity sums its couplings to the others by the heat flux, and we gave that sum's delta function a Gaussian's standard deviation of 1.2 meV, which is four spacings of the lower half of the modes. The modes have Bose–Einstein statistics, and the structure is frozen at every temperature. Anharmonicity, the long free paths of sound waves, any electrons' heat and a film's interfaces are left out.", "known_error": "It usually reads low, and it failed its check on films. For about 55 bulk oxide glasses at room temperature, it gave a median 0.8 of the measured value, and 0.65 to 1.1 for eight in ten. About a quarter of those were measured as diffusivities, which we multiplied by our own heat capacities. For 19 oxide and nitride films the median was 0.8 too, but that range was 0.5 to 1.6, and it predicted the changes between one laboratory's films no better than assuming none. In–Zn and In–Ga–Zn oxides read 0.45 to 0.75, and no oxide of Hf or Zr could be checked. Other temperatures are nearly unchecked, and the cold values can be much lower still, as Si₃N₄'s was at 100 K.", "cautions": ["Some of these results are doubtful; see the notes after them."], "at_300_k_w_per_m_k": 0.827, "along_x_y_and_z_at_300_k_w_per_m_k": [0.843, 0.796, 0.844], "by_temperature_w_per_m_k": {"100 K": 0.387, "150 K": 0.546, "200 K": 0.669, "250 K": 0.761, "300 K": 0.827, "400 K": 0.913, "500 K": 0.961, "600 K": 0.99}, "notes_on_the_results": {"cautions": ["In this cell, some interpolated modes away from Γ are imaginary, and are left out."]}}, "dielectric_response": {"method": "Perturbation theory in r²SCAN+rVV10 by our DFT code, on a shifted 2×2×2 mesh, with the ions' part from the harmonic modes at Γ. One soft mode can dominate that part in a cell.", "known_error": "These weren't themselves checked against measurements. In 356 oxide cells both constants were a median 2% above those of a method in VASP, whose static constant erred by about 25% against measured oxides. That one was 1.6 to 1.8 times too high for five of nine films with much La or Zr, and only 0.4 to 0.6 of the four highest measured constants, those of Nb₂O₅, SrTa₂O₆, LaLuO₃ and a bismuth borate.", "electronic_dielectric_constant": 4.5, "static_dielectric_constant": 19.8, "mean_born_charges_e": {"Hf": 5.14, "O": -2.52, "Ti": 4.69, "Zr": 5.15}}, "run_times": ["r²SCAN+rVV10 relaxation, perturbation theory with a field and Allen–Feldman sums in our DFT code (99 atoms): 691 s on 16 vCPUs (AMD EPYC)."]}